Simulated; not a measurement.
{"series": "Guests put into the same voids of amorphous Ti₃₅Al₁₅N₅₀, in which only the guest changes", "guest": "K", "host": "amorphous Ti₃₅Al₁₅N₅₀", "what": "One extra K atom, put in turn into each cell's roomiest void and the roomiest that lies 4.5 Å or more from that, and the lowest way that was found out of the place in which it comes to rest. That can be the site of a host atom, which it has pushed away. These are single hops, often uphill or with neighbours moving too, and not a path across the film.", "method": "Plane-wave PAW DFT in our DFT code, in neutral cells at the host's own lattice, with a Gaussian smearing of 0.1 eV and no vibrational terms. r²SCAN relaxed the atoms to about 0.025 eV/Å, and ran climbing-image elastic bands to 0.06, at the one k-point (¼, ¼, ¼) and without the program's default test that a top has only one unstable direction. Its energies are single points with a search for lower electronic states, on a shifted 2×2×2 mesh, with a smooth cutoff centred on 510 eV, and are extrapolated to no smearing. PBEsol and RPBE have the same structures, scaled to the host's volume in that functional, with no relaxation or search of their own, so a very low barrier can come out negative. They start from r²SCAN's state, or for a foreign guest from V to Ni afresh, with a moment on it.", "search": "The learned potential PET-MAD-S 1.6 let the guest fall, up to six times, to any lower state that it found within 2 Å or behind a barrier under 0.3 eV. It then pulled it in up to 16 directions until it rested in a well 2 Å or more away, and relaxed up to six of those paths. r²SCAN ran up to four of the lowest. From r²SCAN's start, another learned potential then made bands to up to 32 points around the guest, and r²SCAN ran up to three of the lowest. Where r²SCAN met a lower start, both searches proposed again from there, for up to six rounds in all. r²SCAN's lowest band from the last start that moves the guest 1.8 Å or more is given, with any that ends in a well preferred.", "definitions": "The solution energy is the cell's with the guest, less the host's and that of an atom of the guest's element. Where the host relaxed to a lower state once the guest was taken out, that state is the reference (host_settled_by_eV). The barrier is the path's top over its start, and the top over the element is the sum of those two. Any settling of the glass along the path counts in its top and end. Where the guest's resting place includes the chief moves of a still lower state, which the same cell reached once a guest was taken out in another run, that one is the reference (host_settled_in_another_run_by_eV). An element's reference is its crystal, relaxed in each functional: body-centred cubic K. A rate is (kT/h) exp(−barrier/kT), with that prefactor assumed, for a guest that is already at the start. It ignores the hop back, and so is no rate of diffusion. Neighbours lie within 0.45 Å of the sum of the two covalent radii. Charges and volumes are Bader's, and are null where the program warned of unstable basins at or beside the guest, and for Be, whose charges proved erratic. Moments are Hirshfeld's, and in a host that is otherwise no magnet a small one on the cell alone may be an artefact. atoms_near lists those within 3.6 Å of the guest, by their x, y and z from it in Å. band is at the one k-point, and gives each image's distance of the guest from its start in Å, and its energy in eV. Of the other bands, an unfinished one was usually stopped as too high, so its top is no saddle, and one to no well ends under 0.05 eV below its top. band's_warnings are the program's own codes. estimated_change_at_a_relaxed_volume_eV comes from the pressures and the bulk modulus, and isn't included in any value.", "lab_check": "This missed its check. It rests on three loose measurements of Cu's activation energy, with a mark of 25% on average. The last probably includes the energy of solution, and our mean top over the element is 58% under it. We found no value that we could use for amorphous Ta–N, Ta–Si–N, Ti–Si–N, W–N or a carbide. In 32 scored cases in metallic glasses the same barrier was on average 53% off, and too low in all. So these single hops' barriers and rates shouldn't be taken for those of long-range diffusion. No solution energy was checked.", "known_errors": "Sites differ, so in nitrides and carbides a case's mean solution energy has a standard error of about 0.24 eV (34% of its typical size), and its mean barrier one of 0.23 eV (18%). In other hosts those are 0.16 eV (26%) and 0.18 eV (16%). A missed path leaves a barrier too high, and a missed site leaves a solution energy too high and usually its barrier too low. A settling of the glass that no run exposed counts as binding, and leaves a solution energy too low. The later rounds of the search lowered the first round's top by over 0.1 eV in 161 of 791 voids. In 5% of hops the motion across the top is chiefly the host's, so the barrier of the guest's own step may differ. In 15 cases, a search twice as hard from another seed moved 90 solution energies by a mean of 0.24 eV (31% of their mean size): 22 down and 14 up by over 0.1 eV, and at worst by 2.0. It moved 88 barriers by a mean of 0.29 eV (22% of their mean size): 22 down and 24 up by over 0.1 eV, and at worst by 2.5. It moved those 15 cases' mean barriers by a mean of 0.16 eV (12% of their mean size). Going from the one k-point to the mesh moved 1309 barriers of voids and vacancies by a mean of 0.05 eV (5% of their mean size), and a 3×3×3 mesh then moved 16 voids' barriers by a mean of 0.02 eV (1% of their mean size). VASP's r²SCAN, on the same structures, differed from 23 barriers by a mean of 0.005 eV (0.5% of their mean size). The test of a top's order left 13 voids' barriers unchanged, 12 of them in metallic glasses. Three more, in trial cells of nitrides, gave no comparison, as the repeat found a lower start. No larger cell was tried.", "the_host": {"cells": "3 periodic cells with no surface, chosen from four or five for a low energy and no strong Bragg peak, though so small a cell can be partly ordered or demixed. Learned potentials quenched them from the melt (NEP89, under 1 GPa, at about 400 K/ps; PET-MAD-S 1.6 at about 200 K/ps), with springs to keep hot anions from pairing. The learned PET-MAD-S 1.6 annealed each briefly and kept whichever of 430 or more local disturbances, swaps of unlike atoms among them, lowered it, and r²SCAN relaxed it to about zero stress. Such a glass can still settle further, and a deposited film can be more porous, less pure or crystalline.", "atoms_in_a_cell": {"Al": 18, "N": 60, "Ti": 42}, "in_r²SCAN_without_spin": {"density_g_cm3": 4.16, "one_cell's_rough_bulk_modulus_GPa": 170, "states_at_the_Fermi_level_per_eV_and_atom": 0.29, "mean_Bader_charges_e": {"Al": 2.34, "N": -1.94, "Ti": 1.77}}}, "over_the_voids": {"solution_energy_eV": {"count": 6, "mean": {"r²SCAN": 2.14, "PBEsol": 1.9, "RPBE": 2.49}, "r²SCAN's_range": [1.18, 3.46], "r²SCAN's_standard_error": 0.36, "methods'_agreement_beyond_0.05_eV": {"on_each_member's_sign": {"agree": 6, "disagree": 0}, "on_each_pair's_order": {"agree": 14, "disagree": 0, "too_close_to_tell": 1}}}, "barrier_eV": {"count": 6, "mean": {"r²SCAN": 2.06, "PBEsol": 1.96, "RPBE": 1.87}, "r²SCAN's_range": [1.03, 4.22], "r²SCAN's_standard_error": 0.46, "methods'_agreement_beyond_0.05_eV": {"on_each_member's_sign": {"agree": 6, "disagree": 0}, "on_each_pair's_order": {"agree": 14, "disagree": 1}}}, "top_over_the_element_eV": {"count": 6, "mean": {"r²SCAN": 4.2, "PBEsol": 3.86, "RPBE": 4.37}, "r²SCAN's_range": [3.08, 5.4], "r²SCAN's_standard_error": 0.4, "methods'_agreement_beyond_0.05_eV": {"on_each_member's_sign": {"agree": 6, "disagree": 0}, "on_each_pair's_order": {"agree": 13, "disagree": 1, "too_close_to_tell": 1}}}}, "voids": [{"cell": 1, "solution_energy_eV": {"r²SCAN": 1.51, "PBEsol": 1.42, "RPBE": 1.99}, "barrier_eV": {"r²SCAN": 1.57, "PBEsol": 1.48, "RPBE": 1.51}, "top_over_the_element_eV": {"r²SCAN": 3.08, "PBEsol": 2.9, "RPBE": 3.5}, "end_over_start_eV": {"r²SCAN": 1.02, "PBEsol": 0.93, "RPBE": 1.02}, "log10_of_the_hop's_rate_per_s": {"100 °C": {"r²SCAN": -8.3, "PBEsol": -7.1, "RPBE": -7.5, "spread": 1.2}, "400 °C": {"r²SCAN": 1.4, "PBEsol": 2.1, "RPBE": 1.9, "spread": 0.7}}, "host_settled_in_another_run_by_eV": {"r²SCAN": 0.12}, "in_r²SCAN": {"start's_distance_from_the_void_Å": 0.3, "at_the_start": {"neighbours": {"Al": {"count": 2, "shortest_Å": 3.21, "mean_Å": 3.32}, "N": {"count": 7, "shortest_Å": 2.48, "mean_Å": 2.7}, "Ti": {"count": 9, "shortest_Å": 2.83, "mean_Å": 3.19}}, "charge_e": 0.68, "volume_Å³": 14.4, "moment_μB": 0.0, "cell's_moment_μB": 0.8, "atoms_near": "N -0.30 1.40 -2.02; N -2.20 -0.37 1.22; N -0.63 -2.45 -0.59; N 0.49 1.47 2.12; N 2.27 -1.33 0.88; N 2.43 1.42 0.12; Ti -2.40 -1.26 -0.81; Ti -1.03 0.25 2.68; Ti 1.23 2.20 -1.43; Ti 2.86 -0.26 -0.88; Ti 2.21 0.36 2.02; Ti 1.36 -2.70 -0.34; N 1.75 -1.47 -2.04; Al -1.96 2.05 -1.50; N -1.89 2.79 0.29; Al -0.02 -1.75 -2.96; N -3.09 0.53 -1.44"}, "host_atoms_displaced_over_1_Å_at_the_start": {}, "rise_in_the_cell's_pressure_on_insertion_GPa": 1.82, "estimated_change_at_a_relaxed_volume_eV": {"solution_energy": -0.08, "barrier": -0.02}, "at_the_top": {"neighbours": {"Al": {"count": 3, "shortest_Å": 2.98, "mean_Å": 3.2}, "N": {"count": 6, "shortest_Å": 2.4, "mean_Å": 2.65}, "Ti": {"count": 7, "shortest_Å": 2.5, "mean_Å": 3.24}}, "charge_e": 0.67, "volume_Å³": 14.5, "moment_μB": 0.0, "cell's_moment_μB": 0.2, "atoms_near": "N -0.40 -1.27 -2.00; N -2.27 0.80 0.24; N 2.46 -0.33 -0.24; Ti -1.06 1.48 1.72; Ti 1.47 -1.70 -1.50; N 0.92 -2.58 0.28; N 0.52 2.55 1.09; Ti 2.32 1.38 1.01; Ti -2.20 -0.15 -1.91; Al 1.98 -1.64 1.49; N 0.77 -1.02 2.70; Al -3.02 -0.79 0.91; Al -0.82 -3.25 0.41; N -1.91 -2.32 1.61; N -0.22 2.05 -2.82"}, "moving_most_across_the_top": "the guest", "at_the_end": {"neighbours": {"Al": {"count": 5, "shortest_Å": 2.93, "mean_Å": 3.09}, "N": {"count": 8, "shortest_Å": 2.37, "mean_Å": 2.74}, "Ti": {"count": 4, "shortest_Å": 2.4, "mean_Å": 2.89}}, "charge_e": 0.67, "volume_Å³": 14.0, "moment_μB": 0.0, "cell's_moment_μB": 0.1}, "jump_Å": 2.37, "neighbours_left_behind": 10, "other_atoms_that_moved_over_1_Å": [], "band": [[0.0, 0.0], [0.1, 0.37], [0.1, 0.41], [0.5, 0.78], [1.4, 1.53], [2.1, 1.21], [2.4, 0.98]], "other_bands'_tops_eV": ["1.65", "1.79", "1.82", "1.79 (unfinished)", "5.94 (unfinished)"], "moved_with_spin": false, "rise_in_the_cell's_pressure_from_start_to_top_GPa": 0.18}}, {"cell": 1, "solution_energy_eV": {"r²SCAN": 1.6, "PBEsol": 1.47, "RPBE": 2.0}, "barrier_eV": {"r²SCAN": 2.33, "PBEsol": 2.09, "RPBE": 2.1}, "top_over_the_element_eV": {"r²SCAN": 3.94, "PBEsol": 3.56, "RPBE": 4.11}, "end_over_start_eV": {"r²SCAN": -0.35, "PBEsol": -0.45, "RPBE": -0.27}, "log10_of_the_hop's_rate_per_s": {"100 °C": {"r²SCAN": -18.6, "PBEsol": -15.3, "RPBE": -15.5, "spread": 3.3}, "400 °C": {"r²SCAN": -4.3, "PBEsol": -2.5, "RPBE": -2.6, "spread": 1.8}}, "in_r²SCAN": {"start's_distance_from_the_void_Å": 0.6, "at_the_start": {"neighbours": {"Al": {"count": 5, "shortest_Å": 2.87, "mean_Å": 3.05}, "N": {"count": 5, "shortest_Å": 2.36, "mean_Å": 2.66}, "Ti": {"count": 7, "shortest_Å": 2.6, "mean_Å": 3.55}}, "charge_e": 0.7, "volume_Å³": 15.2, "moment_μB": 0.0, "cell's_moment_μB": 0.6, "atoms_near": "N 1.11 0.67 1.97; N -1.96 -1.51 -0.43; N -1.43 1.44 -1.62; Ti 2.47 -0.21 -0.80; N 2.23 -1.70 0.42; Al -1.66 -1.73 1.58; Al -0.16 0.84 -2.85; Al -2.75 0.13 -1.19; N 1.71 0.64 -2.40; Al -1.16 2.86 -0.33; N -1.35 2.42 1.62; N 0.00 -2.33 2.23; Al 0.39 2.25 2.37; N 2.97 1.40 0.19; Ti 0.41 -0.57 3.24; N -1.78 -0.49 2.91; Ti -1.04 -2.84 -1.72"}, "host_atoms_displaced_over_1_Å_at_the_start": {}, "rise_in_the_cell's_pressure_on_insertion_GPa": 1.91, "estimated_change_at_a_relaxed_volume_eV": {"solution_energy": -0.14, "barrier": 0.04}, "at_the_top": {"neighbours": {"Al": {"count": 2, "shortest_Å": 2.82, "mean_Å": 2.89}, "N": {"count": 5, "shortest_Å": 2.55, "mean_Å": 2.75}, "Ti": {"count": 7, "shortest_Å": 2.7, "mean_Å": 3.09}}, "charge_e": 0.59, "volume_Å³": 15.1, "moment_μB": 0.0, "atoms_near": "N 0.95 2.36 -0.08; N -1.80 1.26 -1.54; Ti -2.14 -1.50 0.69; N -0.40 -2.65 0.38; N 1.13 0.01 2.50; Ti 0.58 -1.87 1.97; Ti 0.45 1.83 2.08; Al -0.96 2.61 -0.50; Ti -1.40 -0.51 -2.43; Ti 2.59 0.95 -0.86; Al 0.94 -1.80 -2.14; N -1.55 2.30 1.28; N -2.81 -1.62 -1.11; N -2.84 -0.13 1.95; N 2.42 -2.20 1.40"}, "moving_most_across_the_top": "the guest", "at_the_end": {"neighbours": {"Al": {"count": 3, "shortest_Å": 3.35, "mean_Å": 3.57}, "N": {"count": 7, "shortest_Å": 2.76, "mean_Å": 2.92}, "Ti": {"count": 12, "shortest_Å": 2.85, "mean_Å": 3.48}}, "charge_e": 0.72, "volume_Å³": 16.7, "moment_μB": 0.0, "cell's_moment_μB": 1.0}, "jump_Å": 4.23, "neighbours_left_behind": 11, "other_atoms_that_moved_over_1_Å": ["Al 2.3", "Ti 1.7", "Ti 1.3", "N 1.3", "N 1.1"], "band": [[0.0, 0.0], [0.5, 0.08], [1.2, 0.91], [2.0, 1.7], [2.4, 2.01], [2.5, 2.28], [2.9, 2.4], [3.9, 1.62], [4.0, 1.27], [4.1, 0.29], [4.2, -0.3]], "proposed_paths_that_gave_no_band": 1, "moved_with_spin": false, "rise_in_the_cell's_pressure_from_start_to_top_GPa": -0.4}}, {"cell": 2, "solution_energy_eV": {"r²SCAN": 2.94, "PBEsol": 2.63, "RPBE": 3.28}, "barrier_eV": {"r²SCAN": 1.52, "PBEsol": 1.61, "RPBE": 1.33}, "top_over_the_element_eV": {"r²SCAN": 4.46, "PBEsol": 4.23, "RPBE": 4.61}, "end_over_start_eV": {"r²SCAN": 0.35, "PBEsol": 0.65, "RPBE": 0.15}, "log10_of_the_hop's_rate_per_s": {"100 °C": {"r²SCAN": -7.7, "PBEsol": -8.8, "RPBE": -5.1, "spread": 3.7}, "400 °C": {"r²SCAN": 1.7, "PBEsol": 1.1, "RPBE": 3.2, "spread": 2.1}}, "in_r²SCAN": {"start's_distance_from_the_void_Å": 0.4, "at_the_start": {"neighbours": {"Al": {"count": 3, "shortest_Å": 2.74, "mean_Å": 2.78}, "N": {"count": 8, "shortest_Å": 2.44, "mean_Å": 2.61}, "Ti": {"count": 7, "shortest_Å": 2.67, "mean_Å": 3.07}}, "charge_e": 0.63, "volume_Å³": 12.5, "moment_μB": 0.0, "cell's_moment_μB": 2.3, "atoms_near": "N -0.99 1.68 1.46; N -0.02 -2.43 0.67; N -2.41 -0.78 -0.12; N -0.81 1.94 -1.45; N 1.23 -0.31 2.23; N 2.22 0.51 -1.30; N -0.17 -1.35 -2.29; Ti 2.57 0.12 0.68; Ti 1.72 -1.46 -1.54; Al -2.38 0.99 -0.94; Al -0.19 2.73 0.16; Ti -1.28 -2.32 -0.84; Al -0.16 -1.60 2.37; N 1.72 2.28 0.84; Ti 0.77 1.69 2.50; Ti 0.96 1.53 -2.65; Ti -2.74 0.65 1.70; N 2.97 -1.89 0.15"}, "host_atoms_displaced_over_1_Å_at_the_start": {}, "rise_in_the_cell's_pressure_on_insertion_GPa": 1.98, "estimated_change_at_a_relaxed_volume_eV": {"solution_energy": -0.1, "barrier": -0.08}, "at_the_top": {"neighbours": {"Al": {"count": 4, "shortest_Å": 2.94, "mean_Å": 3.22}, "N": {"count": 5, "shortest_Å": 2.36, "mean_Å": 2.64}, "Ti": {"count": 8, "shortest_Å": 2.71, "mean_Å": 3.24}}, "charge_e": 0.67, "volume_Å³": 14.7, "moment_μB": 0.0, "cell's_moment_μB": 1.2, "atoms_near": "N -0.18 -2.28 -0.59; N -1.07 2.17 0.35; N 0.82 0.32 2.48; Ti 0.67 2.16 1.49; N -2.49 -0.27 -1.17; Ti 2.66 0.86 -0.68; Al -1.34 -2.48 0.86; N -2.25 -1.00 1.67; Ti -1.46 -1.74 -1.97; Ti 1.44 -1.05 -2.60; Al -0.15 2.98 -1.05; N 1.67 2.70 -0.30; Ti -2.96 1.14 0.47; N 2.80 -1.34 -0.97; N 1.93 0.86 -2.53; Al 1.18 -1.53 2.77; Al -2.33 1.38 -2.08; Ti 1.52 -3.03 -0.68; N -0.39 -0.94 -3.38"}, "moving_most_across_the_top": "the guest", "at_the_end": {"neighbours": {"Al": {"count": 3, "shortest_Å": 3.06, "mean_Å": 3.21}, "N": {"count": 6, "shortest_Å": 2.5, "mean_Å": 2.85}, "Ti": {"count": 9, "shortest_Å": 3.05, "mean_Å": 3.46}}, "charge_e": 0.7, "volume_Å³": 16.8, "moment_μB": 0.0, "cell's_moment_μB": 0.6}, "jump_Å": 2.22, "neighbours_left_behind": 7, "other_atoms_that_moved_over_1_Å": ["Al 2.5", "N 2.4", "N 1.1", "N 1.1"], "band": [[0.0, 0.0], [0.1, 0.96], [0.4, 1.52], [1.2, 1.54], [1.6, 1.31], [2.0, 0.78], [2.2, 0.34]], "other_bands'_tops_eV": ["3.18", "2.23 (unfinished)", "3.32 (unfinished)", "3.84 (unfinished)", "4.01 (unfinished)"], "moved_with_spin": false, "rise_in_the_cell's_pressure_from_start_to_top_GPa": 0.7}}, {"cell": 2, "solution_energy_eV": {"r²SCAN": 3.46, "PBEsol": 2.94, "RPBE": 3.53}, "barrier_eV": {"r²SCAN": 1.71, "PBEsol": 1.67, "RPBE": 1.76}, "top_over_the_element_eV": {"r²SCAN": 5.17, "PBEsol": 4.6, "RPBE": 5.29}, "end_over_start_eV": {"r²SCAN": 0.32, "PBEsol": 0.55, "RPBE": 0.61}, "log10_of_the_hop's_rate_per_s": {"100 °C": {"r²SCAN": -10.2, "PBEsol": -9.6, "RPBE": -10.8, "spread": 1.2}, "400 °C": {"r²SCAN": 0.4, "PBEsol": 0.7, "RPBE": 0.0, "spread": 0.7}}, "in_r²SCAN": {"start's_distance_from_the_void_Å": 0.9, "at_the_start": {"neighbours": {"Al": {"count": 6, "shortest_Å": 2.77, "mean_Å": 2.94}, "N": {"count": 7, "shortest_Å": 2.44, "mean_Å": 2.71}, "Ti": {"count": 5, "shortest_Å": 2.71, "mean_Å": 3.48}}, "charge_e": 0.68, "volume_Å³": 14.2, "moment_μB": 0.0, "cell's_moment_μB": 0.4, "atoms_near": "N 1.59 1.85 -0.05; N 1.49 -1.77 0.91; N -0.75 -0.82 -2.35; N -2.57 0.52 -0.30; Ti -2.12 -1.36 -1.02; Al 1.96 1.06 -1.65; Al 0.72 -1.12 2.46; Al 0.70 2.24 1.60; N -1.25 -0.86 2.44; N -0.60 2.25 -1.75; Al -1.93 2.27 -0.32; N 0.84 0.79 2.81; Al -2.77 -0.19 1.41; Al 0.41 -3.10 0.15; N -1.09 2.79 1.25; Ti -0.62 0.92 -3.21; N 3.02 -0.41 -1.56; N -1.32 -3.15 -0.84"}, "host_atoms_displaced_over_1_Å_at_the_start": {"Al": 1}, "rise_in_the_cell's_pressure_on_insertion_GPa": 2.84, "estimated_change_at_a_relaxed_volume_eV": {"solution_energy": -0.2, "barrier": 0.08}, "at_the_top": {"neighbours": {"Al": {"count": 5, "shortest_Å": 2.72, "mean_Å": 2.95}, "N": {"count": 7, "shortest_Å": 2.49, "mean_Å": 2.72}, "Ti": {"count": 7, "shortest_Å": 2.73, "mean_Å": 3.46}}, "charge_e": 0.66, "volume_Å³": 14.2, "moment_μB": 0.0, "atoms_near": "N -0.98 -2.26 -0.36; N -0.57 1.39 -1.99; N -1.70 0.24 1.83; N 1.46 1.96 0.92; Al 0.71 2.43 -0.99; Ti 1.01 -2.42 -0.76; Al -1.82 -1.68 1.21; N 2.01 -0.76 1.92; Ti 2.86 0.55 0.53; N 2.65 -1.04 -0.79; Al -0.86 -0.24 -2.87; Ti 1.02 0.81 2.73; Al -2.04 1.95 1.16; N 0.69 -1.24 -2.77; Al 2.13 -0.11 -2.38; N -0.87 3.19 0.18; N 2.27 1.73 -1.87"}, "moving_most_across_the_top": "Ti, 3.0 Å from the guest", "at_the_end": {"neighbours": {"Al": {"count": 5, "shortest_Å": 2.65, "mean_Å": 3.02}, "N": {"count": 7, "shortest_Å": 2.4, "mean_Å": 2.66}, "Ti": {"count": 7, "shortest_Å": 2.69, "mean_Å": 3.23}}, "charge_e": 0.65, "volume_Å³": 13.4, "moment_μB": 0.0, "cell's_moment_μB": 1.2}, "jump_Å": 3.25, "neighbours_left_behind": 11, "other_atoms_that_moved_over_1_Å": ["Ti 1.7", "Al 1.6"], "band": [[0.0, 0.0], [0.0, 0.42], [0.4, 0.28], [0.6, 0.24], [1.3, 1.04], [2.3, 1.42], [2.7, 1.72], [2.9, 1.67], [3.1, 0.95], [3.3, 0.59], [3.2, 0.28]], "other_bands'_tops_eV": ["1.84", "2.07", "2.75 (unfinished)", "2.96 (unfinished)"], "proposed_paths_that_gave_no_band": 1, "moved_with_spin": false, "rise_in_the_cell's_pressure_from_start_to_top_GPa": -0.61}}, {"cell": 3, "solution_energy_eV": {"r²SCAN": 1.18, "PBEsol": 0.94, "RPBE": 1.64}, "barrier_eV": {"r²SCAN": 4.22, "PBEsol": 4.04, "RPBE": 3.69}, "top_over_the_element_eV": {"r²SCAN": 5.4, "PBEsol": 4.98, "RPBE": 5.33}, "end_over_start_eV": {"r²SCAN": 0.39, "PBEsol": 0.18, "RPBE": 0.35}, "log10_of_the_hop's_rate_per_s": {"100 °C": {"r²SCAN": -44.1, "PBEsol": -41.7, "RPBE": -37.0, "spread": 7.1}, "400 °C": {"r²SCAN": -18.5, "PBEsol": -17.1, "RPBE": -14.5, "spread": 4.0}}, "host_settled_by_eV": {"r²SCAN": 0.02}, "in_r²SCAN": {"start's_distance_from_the_void_Å": 1.3, "at_the_start": {"neighbours": {"Al": {"count": 3, "shortest_Å": 2.97, "mean_Å": 3.14}, "N": {"count": 7, "shortest_Å": 2.46, "mean_Å": 2.76}, "Ti": {"count": 9, "shortest_Å": 2.92, "mean_Å": 3.26}}, "charge_e": 0.69, "volume_Å³": 14.8, "moment_μB": 0.0, "cell's_moment_μB": 1.7, "atoms_near": "N 0.03 2.43 0.37; N -1.93 -1.69 0.17; N 1.41 -1.73 -1.33; N -1.47 0.35 2.34; N -2.52 0.74 -1.16; Ti -2.81 0.23 0.76; Ti 2.19 -1.82 0.72; N 1.48 -0.98 2.34; Ti -0.49 -2.86 -0.45; Al 0.79 2.56 -1.28; Al 2.59 -0.25 -1.54; N 3.07 0.13 0.22; Ti 2.36 0.91 1.98; Ti -1.94 2.57 -0.56; N 2.02 1.41 -2.16; Ti -0.74 2.39 2.12; Ti 0.01 -0.09 3.33; Ti -2.63 -1.27 -1.77; Al 0.42 -1.78 -2.88; N -0.58 2.35 -2.50"}, "host_atoms_displaced_over_1_Å_at_the_start": {"Ti": 1}, "rise_in_the_cell's_pressure_on_insertion_GPa": 1.35, "estimated_change_at_a_relaxed_volume_eV": {"solution_energy": -0.1, "barrier": -0.36}, "at_the_top": {"neighbours": {"Al": {"count": 2, "shortest_Å": 2.56, "mean_Å": 3.12}, "N": {"count": 7, "shortest_Å": 2.44, "mean_Å": 2.68}, "Ti": {"count": 8, "shortest_Å": 2.54, "mean_Å": 3.25}}, "charge_e": 0.68, "volume_Å³": 14.6, "moment_μB": 0.0, "cell's_moment_μB": 1.0, "atoms_near": "N -1.30 0.83 -1.89; N 0.06 -0.40 2.46; N 1.12 -2.20 -0.41; Ti -2.40 0.82 -0.07; Al 2.26 -0.76 -0.93; N -1.22 2.14 0.76; Ti 1.33 -1.57 1.68; N 1.73 0.66 -2.00; N 2.83 -0.40 0.79; Ti -0.73 2.59 -1.26; N -2.83 -1.09 -0.47; Ti -0.81 1.41 2.76; Ti -2.11 -0.99 -2.28; Ti 0.04 0.93 -3.46"}, "moving_most_across_the_top": "the guest", "at_the_end": {"neighbours": {"Al": {"count": 2, "shortest_Å": 3.02, "mean_Å": 3.06}, "N": {"count": 8, "shortest_Å": 2.56, "mean_Å": 2.82}, "Ti": {"count": 9, "shortest_Å": 2.61, "mean_Å": 3.22}}, "charge_e": 0.68, "volume_Å³": 14.6, "moment_μB": 0.0, "cell's_moment_μB": 0.6}, "jump_Å": 5.82, "neighbours_left_behind": 17, "other_atoms_that_moved_over_1_Å": ["N 1.5"], "band": [[0.0, 0.0], [0.2, 0.15], [1.1, 1.41], [1.8, 3.37], [2.8, 4.29], [3.6, 3.89], [4.4, 3.13], [4.8, 2.49], [5.3, 1.56], [5.7, 0.73], [5.8, 0.42]], "proposed_paths_that_gave_no_band": 1, "moved_with_spin": false, "rise_in_the_cell's_pressure_from_start_to_top_GPa": 2.19}}, {"cell": 3, "solution_energy_eV": {"r²SCAN": 2.14, "PBEsol": 2.0, "RPBE": 2.52}, "barrier_eV": {"r²SCAN": 1.03, "PBEsol": 0.9, "RPBE": 0.85}, "top_over_the_element_eV": {"r²SCAN": 3.17, "PBEsol": 2.9, "RPBE": 3.38}, "end_over_start_eV": {"r²SCAN": -0.64, "PBEsol": -0.97, "RPBE": -0.73}, "log10_of_the_hop's_rate_per_s": {"100 °C": {"r²SCAN": -1.0, "PBEsol": 0.7, "RPBE": 1.4, "spread": 2.4}, "400 °C": {"r²SCAN": 5.4, "PBEsol": 6.4, "RPBE": 6.8, "spread": 1.4}}, "in_r²SCAN": {"start's_distance_from_the_void_Å": 0.8, "at_the_start": {"neighbours": {"Al": {"count": 3, "shortest_Å": 2.83, "mean_Å": 3.12}, "N": {"count": 8, "shortest_Å": 2.41, "mean_Å": 2.7}, "Ti": {"count": 8, "shortest_Å": 2.79, "mean_Å": 3.15}}, "charge_e": 0.68, "volume_Å³": 13.8, "moment_μB": 0.0, "cell's_moment_μB": 0.8, "atoms_near": "N 0.83 2.17 0.63; N 0.28 0.54 -2.43; N -2.01 -1.18 1.00; N 1.02 -0.16 2.33; Ti -0.85 -0.66 2.58; N 2.24 -1.61 -0.59; Al -1.06 -0.83 -2.50; Ti 2.05 -0.19 -1.98; N -0.36 -2.38 -1.59; N -2.43 0.16 -1.65; N -2.15 1.98 0.47; Al 0.87 -2.86 -0.26; Ti -1.58 2.14 -1.41; Ti -3.12 0.24 0.27; Ti 2.52 -1.34 1.48; Ti 1.58 1.78 2.36; Ti -1.83 -2.86 -0.30; Ti -0.67 3.22 1.04; Al 2.38 2.61 -0.12"}, "host_atoms_displaced_over_1_Å_at_the_start": {"Ti": 1}, "rise_in_the_cell's_pressure_on_insertion_GPa": 2.17, "estimated_change_at_a_relaxed_volume_eV": {"solution_energy": -0.12, "barrier": 0.01}, "at_the_top": {"neighbours": {"Al": {"count": 2, "shortest_Å": 2.71, "mean_Å": 2.9}, "N": {"count": 7, "shortest_Å": 2.46, "mean_Å": 2.6}, "Ti": {"count": 8, "shortest_Å": 2.86, "mean_Å": 3.22}}, "charge_e": 0.69, "volume_Å³": 13.9, "moment_μB": 0.0, "cell's_moment_μB": 0.1, "atoms_near": "N -1.95 -0.44 1.44; N 1.16 -0.05 2.21; N 0.87 2.30 0.46; N 0.38 0.79 -2.42; N -0.60 -2.08 -1.48; N 2.18 -1.39 -0.69; Al -1.06 -0.47 -2.45; Ti 2.13 0.22 -1.90; Ti -0.84 0.34 2.72; N -2.39 0.51 -1.55; Al 0.96 -2.82 -0.81; Ti 2.67 -1.03 1.35; Ti -1.51 2.45 -1.33; Ti -3.12 0.64 0.32; N -2.17 2.37 0.53; Ti 1.74 1.85 2.19; Ti -2.29 -2.67 -0.55; Ti -0.56 3.37 1.09"}, "moving_most_across_the_top": "N, 2.5 Å from the guest", "at_the_end": {"neighbours": {"Al": {"count": 3, "shortest_Å": 3.04, "mean_Å": 3.28}, "N": {"count": 8, "shortest_Å": 2.45, "mean_Å": 2.82}, "Ti": {"count": 11, "shortest_Å": 2.9, "mean_Å": 3.42}}, "charge_e": 0.72, "volume_Å³": 15.1, "moment_μB": 0.0, "cell's_moment_μB": 0.8}, "jump_Å": 3.76, "neighbours_left_behind": 13, "other_atoms_that_moved_over_1_Å": ["Ti 2.0", "Ti 1.8", "N 1.2", "N 1.1", "Ti 1.1"], "band": [[0.0, 0.0], [0.1, 0.52], [0.2, 0.88], [0.2, 0.34], [0.3, 0.54], [0.4, 1.04], [0.7, 0.95], [1.4, 0.48], [2.5, 0.34], [3.1, 0.01], [3.8, -0.62]], "other_bands'_tops_eV": ["1.04", "2.39 (unfinished)", "1.56 (unfinished)"], "moved_with_spin": false, "rise_in_the_cell's_pressure_from_start_to_top_GPa": -0.07}}], "run_times": ["a search for paths on the learned potential PET-MAD-S 1.6 (121 atoms): 4,268 s on 16 vCPUs (AMD EPYC).", "r²SCAN relaxations and elastic bands in our DFT code, for a guest in a void, 11 runs (121 atoms): 39 to 116 s each on one H100.", "searches for saddles and their ends with a learned potential, and not DFT, 6 runs (121 atoms): 5 to 95 s each on one shared H100.", "a search for paths on the learned potential PET-MAD-S 1.6 (121 atoms): 1,474 s on 4 vCPUs (AMD EPYC).", "searches for lower electronic states, and single points in r²SCAN, PBEsol and RPBE, in our DFT code, 8 runs (120 to 121 atoms): 42 to 255 s each on one H100.", "r²SCAN relaxation of an element's crystal in our DFT code (1 atoms): 8 s on 8 vCPUs (AMD EPYC).", "PBEsol relaxation of an element's crystal in our DFT code (1 atoms): 7 s on 8 vCPUs (AMD EPYC).", "RPBE relaxation of an element's crystal in our DFT code (1 atoms): 8 s on 8 vCPUs (AMD EPYC).", "searches for lower electronic states, and single points in r²SCAN, PBEsol and RPBE, in our DFT code, 2 runs (120 atoms): 34 to 71 s each on one H200."]}